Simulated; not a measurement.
{"formula": "BiBO3", "space_group": "P2_1/c", "property": "point defect", "of": {"defect": "C on O's site", "site": ["O", "4e", 0.4296, 0.615, 0.3281]}, "method": {"name": "HSE06 supercell at one k-point, with the atoms held where r²SCAN left them after a search in PBEsol, and corrected for its size", "program": "VASP 6.6.1, with our DFT code for the band gap and the permittivities, and pydefect 0.10.1 for the correction"}, "notes": ["Only the nearest neighbours are listed, so longer bonds may be left out.", "The remaining notes are on the crystal's structure and ground state.", "With spin–orbit coupling a gap in r²SCAN is usually too narrow, so it needn't be nearer the real one than the gap without."], "caution": "Some of these results are doubtful; see the notes after them.", "structure": {"cell": {"a": 6.616, "b": 5.052, "c": 8.321, "beta": 109.25}, "sites": [["Bi", "4e", 0.2414, 0.2395, 0.1237], ["B", "4e", 0.2895, 0.7472, 0.8878], ["O", "4e", 0.1651, 0.6229, 0.4663], ["O", "4e", 0.2614, 0.0223, 0.363], ["O", "4e", 0.4296, 0.615, 0.3281]], "relaxed_in": "r²SCAN", "starting_structure": "a measured one from the Crystallography Open Database"}, "values": {"host_band_gap_eV": 4.43, "stable_charges": [3, 2, 1, 0, -2], "transition_levels": [{"charges": "+3/+2", "above_valence_band_eV": 1.12, "below_conduction_band_eV": 3.31}, {"charges": "+2/+1", "above_valence_band_eV": 1.79, "below_conduction_band_eV": 2.63}, {"charges": "+1/0", "above_valence_band_eV": 1.96, "below_conduction_band_eV": 2.46}, {"charges": "0/-2", "above_valence_band_eV": 2.37, "below_conduction_band_eV": 2.06}]}, "ground_state": {"method": "r²SCAN", "program": "our DFT code", "energy_above_hull_meV_per_atom": 0, "magnetic_order": "none"}, "notes_on_the_results": {"notes": ["Charges from +4 to −2 were calculated, in a supercell of 80 atoms whose images lie 10.1 Å apart. There, at one mean-value k-point, away from Γ, VASP relaxed 23 defect structures with PBEsol, and then, with r²SCAN, the best at each charge that the defect held. A relaxation stops, often at its first step in the second functional, once it is predicted to gain under 4 meV more in the first or 8 meV in the second, and that gain is counted. One that runs out of steps may have up to 50 meV left. The size correction (after Kumagai and Oba) uses a static permittivity of 12 to 24 by axis. Of three sites it is on the one that is lowest at a charge of −2, by 0.31 and 0.52 eV in PBEsol. Its other charges were started only there, and on another site its levels may differ.", "VASP then ran HSE06 on six of the defect's structures and on the perfect cell, with the atoms held. Those are the states that were stable in r²SCAN or might become so, and the hybrid hasn't tested any other charge. The valence-band top is the perfect cell's highest level, moved by r²SCAN's step from its k-point to the true top, and the gap of 4.4 eV is HSE06's by our DFT code. These values leave out spin–orbit coupling, which narrows the ground state's gap by 0.46 eV.", "As the Fermi level rises through the gap, the defect's charge goes from +3 to +2, then +1, then 0, then −2. (+3/+2) lies 1.12 eV above the valence-band top and 3.31 eV below the conduction-band bottom. (+2/+1) lies 1.79 eV above the valence-band top and 2.63 eV below the conduction-band bottom. (+1/0) lies 1.96 eV above the valence-band top and 2.46 eV below the conduction-band bottom. (0/−2) lies 2.37 eV above the valence-band top and 2.06 eV below the conduction-band bottom. It takes more than one electron at once (negative U), and there the charge −1 lies 0.19 eV higher.", "Counting from the valence-band top, the study from r²SCAN's energies, in the same gap, has (+3/+2) at 1.12 eV; (+2/+1) at 1.57 eV; (+1/0) at 1.99 eV; (0/−1) at 2.23 eV; (−1/−2) at 2.27 eV.", "At a charge of −2, it has 1 B at 1.55 Å and 2 Bi at 2.31 Å, where O had 1 B at 1.38 Å and 1 Bi at 2.17 Å, and lies 0.8 Å off the site, and one O atom has moved 1.1 Å towards the defect's site. At a charge of 0, it has 1 O at 1.50 Å, 1 B at 1.53 Å and 1 Bi at 2.27 Å, where O had 1 B at 1.38 Å and 1 Bi at 2.17 Å, and lies 0.5 Å off the site, and one O atom has moved 1.1 Å towards the defect's site. At a charge of +1, with one unpaired electron and 58% of the atoms' spin on one C, it has 1 O at 1.40 Å, 1 B at 1.54 Å and 1 Bi at 2.29 Å, where O had 1 B at 1.38 Å and 1 Bi at 2.17 Å, and lies 0.7 Å off the site, and one O atom has moved 1.1 Å towards the defect's site. At a charge of +2, it has 2 O at 1.44 to 1.49 Å, 1 B at 1.58 Å and 1 Bi at 2.36 Å, where O had 1 B at 1.38 Å and 1 Bi at 2.17 Å, and lies 1.5 Å off the site, and one O atom has moved 0.8 Å towards the defect's site. At a charge of +3, with one unpaired electron and 49% of the atoms' spin on one C, it has 2 O at 1.38 Å and 1 B at 1.57 Å, where O had 1 B at 1.38 Å and 1 Bi at 2.17 Å (of which 1 Bi is now 2.79 Å away), and lies 1.7 Å off the site, and one O atom has moved 0.8 Å towards the defect's site.", "The charge +1 is stable by only 0.08 eV, which is within this method's error, so it may not be stable at all. In such a compound of Bi, HSE06's gap may be too wide as well as too narrow, and the levels' depths err with it.", "The remaining notes are on the crystal's structure and ground state.", "Without spin–orbit coupling, a wide gap in r²SCAN of an oxide of Bi is typically within about 10% of the measured edge of absorption."], "on_the_method": {"known_error": "Only two deep acceptors' levels were checked, which were 0.06 and 0.13 eV deeper than measured."}}, "run_times": {"this_property": ["Our DFT code, r²SCAN single point, 2 runs (20 atoms): 7 s (36 k-points) and 19 s (150 k-points) on 4 vCPUs.", "Our DFT code, HSE06 single point with band energies (20 atoms, 24 k-points, bands at 3 k-points): 1.8 min on 16 vCPUs (Intel Xeon).", "Our DFT code, r²SCAN single point with band energies (20 atoms, 72 k-points, bands at 4 k-points): 21 s on 4 vCPUs (AMD EPYC).", "Our DFT code, r²SCAN DFPT Γ-point phonons, permittivity and Born charges with their ground state (20 atoms, 36 k-points, further k-points of its own for the field's response): 41 s on 16 vCPUs (AMD EPYC).", "pydefect, finite-size charge corrections, 34 runs: 1 to 3 s each on 4 vCPUs (AMD EPYC), summing to 51 s.", "Its runs, timed or not, include those on the perfect crystal, and the semilocal search for the defect's structures."]}}